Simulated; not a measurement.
{"formula": "Cs2PbICl3", "space_group": "I4mm", "property": "relaxed structure and formation energy", "method": {"name": "r²SCAN+rVV10", "program": "dft"}, "notes": ["A learned potential took the relaxation's first steps, and DFT finished it. No distortion of lower symmetry was looked for, except any that an order of spins or orbitals brings, so the crystal may be unstable against one.", "The values with spin–orbit coupling rest on a further run, with no atom moved. All the others leave it out. In our tests on four compounds of Pb, formation energies lay 0.12 eV per atom below measured enthalpies on average without the coupling, and 0.03 below with it.", "The hull is built from a list of measured and predicted phases of these elements, in the same method. Most of those were relaxed by a learned potential and then loosely by DFT, which in a few left the potential's cell as it was.", "Without spin–orbit coupling, which lowers free atoms of Tl, Pb, Bi and Po, the cohesive energy is too high.", "A label such as Cs1 counts that element's sites, in the structure's order.", "The formation energy is relative to bcc Cs, fcc Pb, solid I₂ and Cl₂ molecules.", "Our list of phases has no other structure of this formula, so none was compared.", "Without spin–orbit coupling, the gap in r²SCAN+rVV10 of a halide of Tl or Pb is typically about 10% too narrow.", "With spin–orbit coupling a gap in r²SCAN+rVV10 is usually too narrow, so it needn't be nearer the real one than the gap without."], "values": {"formation_energy_eV_per_atom": -1.809, "energy_above_hull_meV_per_atom": 22, "cohesive_energy_eV_per_atom": 3.24, "band_gap_eV": 2.86, "gap_is_direct": true, "least_direct_gap_eV": 2.86, "density_g_per_cm3": 4.09, "volume_Å3_per_atom": 40.95, "magnetic_order": "none", "formation_energy_with_spin_orbit_eV_per_atom": -1.765, "band_gap_with_spin_orbit_eV": 1.97, "least_direct_gap_with_spin_orbit_eV": 1.97, "dimensions_of_bonding": 3, "is_polar": true, "nearest_neighbours_Å": {"Pb–Cl": 2.8, "Pb–I": 3.25, "Cs–Cl": 3.54}, "neighbours": {"Cs1": "8 Cl (4 at 3.62 and 4 at 4.03 Å) and 1 I at 3.67 Å", "Cs2": "5 Cl (1 at 3.54 and 4 at 3.83 Å) and 4 I at 4.01 Å", "Pb": "5 Cl (1 at 2.80 and 4 at 2.81 Å) and 1 I at 3.25 Å [PbCl₅I octahedron]", "I": "1 Pb at 3.25 Å and 5 Cs (1 at 3.67 and 4 at 4.01 Å)", "Cl1": "1 Pb at 2.80 Å and 5 Cs (1 at 3.54 and 4 at 4.03 Å)", "Cl2": "2 Pb at 2.81 Å (175° apart) and 4 Cs (2 at 3.62 and 2 at 3.83 Å)"}, "lowest_mixture_of_other_formulas": [{"formula": "Cs2PbI2Cl2", "space_group": "I4/mmm", "share_of_atoms": 0.5, "formation_energy_eV_per_atom": -1.683, "structure_is_from": "the Materials Project"}, {"formula": "Cs4PbCl6", "space_group": "R-3c", "share_of_atoms": 0.337, "formation_energy_eV_per_atom": -2.113, "structure_is_from": "the Materials Project"}, {"formula": "CsPb2Cl5", "space_group": "I4/mcm", "share_of_atoms": 0.163, "formation_energy_eV_per_atom": -1.71, "structure_is_from": "the Materials Project"}], "energy_above_that_mixture_meV_per_atom": 22}, "structure": {"cell": {"a": 5.624, "c": 18.127}, "sites": [["Cs", "2a", 0, 0, 0], ["Cs", "2a", 0, 0, 0.2689], ["Pb", "2a", 0, 0, 0.6183], ["I", "2a", 0, 0, 0.7977], ["Cl", "2a", 0, 0, 0.464], ["Cl", "4b", 0, 0.5, 0.1254]], "relaxed_in": "r²SCAN+rVV10", "before_relaxation": {"source": "a calculated one from the Open Quantum Materials Database", "space_group": "I4mm", "cell": {"a": 5.719, "c": 18.525}, "sites": [["Cs", "2a", 0, 0, 0], ["Cs", "2a", 0, 0, 0.2733], ["Pb", "2a", 0, 0, 0.6199], ["I", "2a", 0, 0, 0.7985], ["Cl", "2a", 0, 0, 0.4681], ["Cl", "4b", 0, 0.5, 0.1258]]}}, "notes_on_the_results": {"notes": ["Through its 1 I and 5 Cl, Pb shares corners with 4 Pb (Pb–Cl–Pb 175°). That count leaves out Cs.", "No moments survive from a start with parallel spins.", "The band gap is direct, at the zone-boundary point k = (0.5, 0.5, 0). Here k is in the reciprocal axes of the conventional cell."], "on_the_method": {"known_error": "On compounds with a large volume per atom in our tests, it missed measured formation enthalpies by 0.06 eV per atom and volumes by 1.7% on average. Its competing phases and elements may have used any of our builds. Put on one zero, their energies agreed within 0.13 meV per atom in nine of ten, but about one magnetic run in fifty ended in another state."}}, "run_times": {"relaxation_and_ground_state": ["The learned potential PET-MAD, first guess at the structure, which DFT may not use (7 atoms): 17 s on 4 vCPUs (AMD EPYC).", "r²SCAN+rVV10 single point, 2 runs (7 atoms, 32 k-points): 11 s and 17 s (spin-polarised) on 4 vCPUs (Intel Xeon).", "r²SCAN+rVV10 relaxation (7 atoms, 32 k-points, 8 steps): 38 s on 4 vCPUs (Intel Xeon).", "r²SCAN+rVV10 relaxation (7 atoms, 147 k-points, 5 steps): 13 s on 16 vCPUs (Intel Xeon).", "r²SCAN+rVV10 single point with band energies, 2 runs (7 atoms, 32 k-points): 16 s (bands at 22 k-points) and 22 s (bands at 51 k-points) on 4 vCPUs (Intel Xeon).", "r²SCAN+rVV10+SOC single point with band energies, 2 runs (7 atoms, 32 k-points): 9 s (bands at 8 k-points) and 11 s (with a search for the band edges over many further k-points) on 16 vCPUs (Intel Xeon).", "Together these used 17 vCPU-minutes."]}}